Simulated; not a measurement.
{"material": "amorphous Hf₅₇La₄₃ oxynitride with 39% N", "nominal_atomic_percent": {"Hf": 22.86, "La": 17.24, "N": 23.36, "O": 36.54}, "how_its_cells_were_made": "The learned potential PET-MAD-S 1.6 cooled 6 melts of about 100 atoms (starting temperature 4500 K) at 98 to 99 K/ps, with its pressure corrected to DFT's, to 45% of their starting temperature, and then to 300 K in a few ps. VASP, in r²SCAN+rVV10 without spin, then relaxed each glass's atoms and volume at 0 K. Springs kept the hot anions from pairing. So fast a quench leaves more disorder than a real glass has, and the composition may really crystallise or unmix.", "cell": "Number 6 of 6. One cell's values scatter about the glass's.", "atoms_in_the_cell": {"Hf": 23, "La": 17, "N": 23, "O": 37}, "structure": {"method": "A learned potential's quench, last relaxed in r²SCAN+rVV10 by our DFT code.", "cubic_cell_side_angstrom": 11.41, "positions_angstrom": {"Hf": [[6.93, 3.31, 5.82], [11.28, 10.27, 6.44], [2.26, 7.06, 3.76], [9.27, 1.93, 7.48], [1.33, 7.15, 0.63], [4.64, 8.69, 6.22], [8.59, 5.08, 9.28], [3.35, 1.6, 10.16], [9.0, 7.09, 1.11], [9.05, 5.05, 3.81], [10.78, 7.86, 4.45], [3.38, 11.29, 7.6], [0.37, 9.79, 2.01], [2.04, 7.56, 7.97], [2.66, 10.52, 4.48], [8.62, 2.27, 10.88], [9.07, 10.99, 1.1], [4.86, 7.8, 1.19], [6.8, 5.24, 0.69], [2.36, 1.25, 1.57], [3.28, 4.99, 6.54], [0.99, 1.81, 6.9], [2.9, 9.49, 10.41]], "La": [[10.56, 8.49, 9.52], [5.34, 11.16, 1.03], [5.33, 7.28, 9.19], [7.12, 10.87, 9.01], [5.76, 3.1, 8.72], [3.55, 2.66, 4.37], [11.25, 4.98, 6.44], [6.51, 0.07, 5.22], [0.05, 0.66, 10.08], [8.15, 7.62, 6.89], [7.16, 2.41, 2.4], [7.48, 9.0, 3.22], [3.59, 4.25, 0.83], [10.5, 1.35, 3.83], [11.08, 3.83, 1.36], [1.08, 4.11, 9.54], [5.53, 6.08, 3.99]], "N": [[7.21, 1.43, 6.87], [1.79, 7.73, 10.04], [8.67, 4.95, 1.8], [1.71, 5.52, 7.83], [3.96, 6.93, 7.09], [9.04, 1.09, 9.29], [10.81, 10.32, 0.24], [11.02, 3.01, 7.88], [1.75, 11.39, 6.12], [4.82, 9.05, 10.97], [4.17, 1.86, 0.79], [4.8, 0.75, 9.04], [3.23, 9.41, 8.28], [7.14, 3.67, 10.66], [0.56, 7.71, 2.6], [10.42, 0.8, 6.1], [4.39, 10.8, 5.84], [3.33, 8.54, 4.53], [6.63, 7.02, 1.93], [9.54, 1.71, 1.3], [1.97, 3.29, 5.96], [5.06, 3.9, 6.52], [2.01, 1.37, 8.61]], "O": [[0.34, 8.3, 7.24], [3.56, 0.46, 3.19], [8.34, 9.02, 0.98], [6.14, 8.99, 7.66], [2.5, 11.35, 11.16], [9.6, 9.16, 5.57], [10.75, 7.08, 0.16], [2.08, 9.11, 0.94], [8.21, 3.8, 7.56], [8.49, 2.95, 4.27], [1.34, 2.31, 0.01], [9.91, 6.24, 8.43], [3.22, 6.7, 1.89], [5.26, 9.34, 2.4], [10.79, 4.08, 3.71], [5.93, 2.17, 4.39], [2.06, 2.97, 2.52], [3.63, 3.61, 9.87], [6.31, 8.12, 5.12], [11.33, 10.54, 8.45], [8.61, 9.13, 8.65], [1.09, 0.09, 2.77], [7.03, 6.02, 8.38], [1.42, 5.16, 0.38], [7.27, 0.03, 2.75], [3.33, 5.36, 4.47], [0.88, 6.67, 5.11], [0.63, 9.57, 4.53], [5.65, 4.3, 2.17], [8.07, 6.38, 10.84], [9.98, 3.79, 10.5], [9.24, 7.28, 3.15], [5.07, 6.05, 11.27], [7.4, 0.42, 11.38], [9.67, 6.34, 5.39], [7.3, 5.15, 4.92], [9.92, 10.47, 2.86]]}}, "density": {"method": "The volume that VASP's r²SCAN+rVV10 gave after the learned potential's quench.", "known_error": "It was 4% from the measured density (root mean square) in 45 oxide glasses and dense films.", "g_per_cm3": 8.25}, "thermal_conductivity": {"method": "Calculated by the harmonic theory of Allen and Feldman, in r²SCAN+rVV10 without spin, by our plane-wave PAW DFT code. That relaxed the cell's atoms again at its volume, to 0.003 eV/Å, and found its force constants by perturbation theory, at 500 eV and Γ. They were interpolated to 4×4×4 wavevectors, with the long-ranged forces of the Born charges. A mode's diffusivity sums its couplings to the others by the heat flux, and we gave that sum's delta function a Gaussian's standard deviation of 0.94 meV, which is four spacings of the lower half of the modes. The modes have Bose–Einstein statistics, and the structure is frozen at every temperature. Anharmonicity, the long free paths of sound waves, any electrons' heat and a film's interfaces are left out.", "known_error": "It usually reads low, and it failed its check on films. For about 55 bulk oxide glasses at room temperature, it gave a median 0.8 of the measured value, and 0.65 to 1.1 for eight in ten. About a quarter of those were measured as diffusivities, which we multiplied by our own heat capacities. For 19 oxide and nitride films the median was 0.8 too, but that range was 0.5 to 1.6, and it predicted the changes between one laboratory's films no better than assuming none. In–Zn and In–Ga–Zn oxides read 0.45 to 0.75, and no oxide of Hf or Zr could be checked. Other temperatures are nearly unchecked, and the cold values can be much lower still, as Si₃N₄'s was at 100 K.", "at_300_k_w_per_m_k": 0.753, "along_x_y_and_z_at_300_k_w_per_m_k": [0.695, 0.776, 0.788], "by_temperature_w_per_m_k": {"100 K": 0.405, "150 K": 0.538, "200 K": 0.636, "250 K": 0.705, "300 K": 0.753, "400 K": 0.812, "500 K": 0.843, "600 K": 0.862}}, "dielectric_response": {"method": "Perturbation theory in r²SCAN+rVV10 by our DFT code, on a shifted 2×2×2 mesh, with the ions' part from the harmonic modes at Γ. One soft mode can dominate that part in a cell.", "known_error": "These weren't themselves checked against measurements. In 356 oxide cells both constants were a median 2% above those of a method in VASP, whose static constant erred by about 25% against measured oxides. That one was 1.6 to 1.8 times too high for five of nine films with much La or Zr, and only 0.4 to 0.6 of the four highest measured constants, those of Nb₂O₅, SrTa₂O₆, LaLuO₃ and a bismuth borate.", "electronic_dielectric_constant": 5.5, "static_dielectric_constant": 25.6, "mean_born_charges_e": {"Hf": 4.56, "La": 4.24, "N": -3.31, "O": -2.73}}, "run_times": ["r²SCAN+rVV10 relaxation, perturbation theory with a field and Allen–Feldman sums in our DFT code (100 atoms): 951 s on 16 vCPUs (AMD EPYC)."]}